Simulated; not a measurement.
{"material": "amorphous SiO₂/largely crystalline HfO₂ with an oxide layer of 50% Al and 50% Eu", "family": "dipole layers between amorphous silica and largely crystalline hafnia", "design": {"dopant": "Eu", "codopant": "Al", "share": 50}, "added_cations_1e14_per_cm2": {"Al": 3.63, "Eu": 3.63}, "method": "Learned potentials made this structure. NEP89 quenched the two films, and PET-MAD relaxed them, and then, with every mass set to 25 u, melted the middle of the stack at 5000 K, held it at 3200 K for 4.5 ps, cooled it to 1400 K in 9 ps and then to 100 K, and relaxed it. r²SCAN in VASP at 420 eV (PAW, Γ point, dipole correction) then relaxed it for up to 12 steps, towards 0.12 eV/Å. Atoms tagged 0 stayed where the potentials put them, and those tagged 2 moved as one body. A threshold shift is the vacuum step of a blank, which is the same stack with a layer of HfO₂, less this stack's. The learned potential is poor for open 4f shells, so it melted Y in place of Eu, and only the DFT relaxation tells the two apart. There Eu is trivalent, with its 4f electrons held in the core, so their levels are left out of the gap. Our DFT code has no PAW file of Eu, Gd or Yb with 4f in the core, so VASP calculated these cells. The undoped ones are our DFT code's.", "check_against_measurements": "This method missed its check: for six elements, differences between mean shifts were 0.32 V off, where 0.25 was allowed and predicting no change gives 0.44. That supports a large change's direction, and not its size. The other quantities are unchecked. Measured with Al alone, in other stacks: +40 mV for each 10¹⁴/cm² (Suarez-Segovia et al., IEEE Electron Device Letters), and +0.12 V for 0.56 nm of its oxide (Zheng et al., IEEE Transactions on Electron Devices, 2022). No measured shift was compared for Eu.", "limits": "There is no silicon channel, gate metal or fixed charge, and the layer was put at the interface by hand. The potentials have no explicit long-range electrostatics. PET-MAD's energies favour large dipoles more than r²SCAN's do, so it probably exaggerates differences between layers. The slab's free faces can set its gap. The melt's height is fixed by an assumed volume for each oxide, which the added thickness mostly repeats.", "note": "This is one small glass. Its step scatters from glass to glass by 0.6 to 1.2 V, depending on the layer, so only the mean of many is a prediction. A state's shares are of its weight inside VASP's PAW spheres, and another division would give other shares.", "zero_of_the_shifts": "The blank only adds HfO₂ to HfO₂, which should shift nothing, yet its vacuum step lies 0.26 ± 0.05 V from that of the stack with no layer, for an unknown cause. So the zero of these shifts is unsure by about that much, and those from the blank were mostly more negative than the measured ones. This layer's mean shift is negative from the blank and positive from the stack with no layer, so the calculation doesn't show which way it moves a threshold.", "threshold_shift_of_all_cells_V": {"mean": -0.202, "standard_error": 0.072, "cells": 128, "mean_from_the_stack_with_no_layer": 0.062}, "r2SCAN": {"vacuum_step_hafnia_less_silica_eV": -1.598, "slab_gap_eV": 4.427, "highest_filled_state_shares": {"O": 0.93, "Si": 0.0, "Hf": 0.06, "Eu": 0.01, "Al": 0.0}, "lowest_empty_state_shares": {"O": 0.14, "Si": 0.0, "Hf": 0.85, "Eu": 0.01, "Al": 0.0}, "threshold_shift_V": -0.325, "largest_force_left_eV_per_angstrom": 0.933, "dopants": {"Al": {"effective_coordination_number": 3.76, "oxygen_bond_angstrom": 1.756, "share_of_its_oxygens_on_Si": 0.54, "share_of_its_oxygens_on_Hf": 0.38}, "Eu": {"effective_coordination_number": 4.98, "oxygen_bond_angstrom": 2.285, "share_of_its_oxygens_on_Si": 0.5, "share_of_its_oxygens_on_Hf": 0.55}}, "Si_O_Si_bridges": 40, "oxygens_on_one_Si": 16, "O_O_bonds": 0}, "structure_from_the_learned_potentials": {"cell_angstrom": [10.5, 10.5, 29.0], "elements": "O O O O O Si O Si O O O O Si O Si O Si O Si O O O O Si O Si Si Si O Si O O O Si O Si Si O Si Si O O Si O O Si O Si O O O O O O O Si Si O O O O Si O O O O O O Si O O Si O O O O Hf O Hf Hf Hf Hf O O O O O O O Hf O O O O O O Hf O Hf Hf O O O O O O Hf O O O O Hf O Hf O O O Hf O Hf O O O O Hf O O O O O Hf Hf Hf O O Hf Hf O O Hf O Hf Hf Hf Eu O Al O O O Eu Al Eu O Al O O O O O Al Eu O O", "tags": "11101000101010011001111111101001000111111101001000110011101000000100001011211122222121222121112122121111212211212121222222112212221211111211211211111111111111111111", "positions_angstrom": [[4.585, 1.571, 10.572], [2.461, 7.902, 10.128], [6.628, 5.765, 12.63], [7.817, 4.798, 8.083], [10.372, 4.082, 12.184], [1.522, 1.25, 6.332], [5.402, 3.393, 7.826], [4.64, 0.647, 6.463], [4.328, 10.12, 14.646], [2.52, 8.545, 5.512], [4.108, 4.707, 9.871], [1.077, 5.396, 6.812], [4.538, 0.358, 9.54], [9.558, 6.74, 8.044], [8.636, 4.002, 6.926], [9.34, 1.193, 9.43], [2.573, 7.811, 11.751], [3.071, 0.876, 6.218], [10.462, 2.067, 8.685], [3.205, 9.208, 12.395], [8.686, 8.193, 17.184], [7.75, 6.607, 10.175], [2.95, 1.392, 13.197], [0.321, 4.269, 10.643], [7.299, 2.134, 10.99], [7.522, 9.209, 16.611], [3.105, 10.329, 13.61], [1.106, 8.886, 6.229], [8.904, 7.081, 12.653], [4.436, 5.568, 5.831], [0.708, 10.421, 5.769], [0.694, 2.893, 9.886], [4.964, 9.688, 5.829], [10.241, 6.297, 6.624], [1.336, 2.779, 5.726], [6.627, 9.684, 11.238], [3.05, 5.052, 11.044], [8.15, 10.109, 10.952], [3.484, 2.932, 13.243], [8.59, 1.187, 10.877], [1.195, 7.552, 12.502], [9.587, 4.928, 9.907], [2.011, 4.146, 6.359], [0.022, 8.048, 15.073], [1.316, 8.785, 7.856], [4.153, 4.334, 8.31], [0.448, 2.51, 14.13], [5.995, 3.208, 6.301], [0.04, 7.7, 5.846], [4.352, 5.691, 7.451], [1.564, 5.295, 10.484], [1.115, 4.569, 17.862], [7.597, 3.036, 6.196], [9.241, 5.176, 5.957], [3.049, 10.228, 9.381], [9.714, 2.902, 13.103], [7.551, 6.777, 11.811], [9.753, 3.099, 7.667], [6.667, 8.213, 11.951], [5.626, 4.54, 5.436], [3.855, 8.33, 7.751], [4.02, 8.399, 6.121], [4.667, 7.1, 5.385], [5.421, 1.825, 5.697], [1.115, 1.322, 7.877], [5.602, 9.684, 10.012], [2.792, 3.655, 7.712], [5.012, 0.698, 8.047], [2.661, 8.774, 8.773], [3.067, 4.83, 5.317], [3.486, 6.397, 11.915], [8.626, 5.834, 9.012], [0.763, 9.699, 17.56], [6.019, 8.073, 19.201], [2.287, 1.869, 23.682], [5.843, 5.476, 19.979], [4.146, 9.161, 19.442], [4.13, 5.145, 18.004], [7.537, 8.266, 23.255], [2.285, 5.68, 22.16], [0.536, 8.268, 23.258], [0.537, 3.016, 23.257], [7.537, 6.793, 21.867], [1.965, 2.125, 16.427], [0.536, 9.518, 21.673], [9.592, 1.164, 16.382], [0.537, 1.545, 21.867], [5.787, 7.121, 23.681], [0.537, 4.268, 21.675], [5.763, 6.495, 17.739], [9.284, 9.56, 23.628], [3.693, 10.258, 17.832], [10.281, 5.015, 15.397], [2.274, 6.311, 16.232], [9.285, 1.869, 23.681], [9.144, 2.917, 19.869], [4.037, 8.266, 23.258], [7.535, 1.544, 21.867], [4.341, 3.994, 19.633], [5.786, 5.68, 22.159], [5.954, 2.946, 19.415], [7.746, 5.852, 18.14], [9.238, 0.158, 19.904], [7.765, 9.716, 15.13], [2.286, 7.12, 23.683], [9.142, 8.142, 19.825], [5.785, 0.431, 22.157], [9.286, 7.119, 23.683], [7.539, 10.387, 17.799], [2.247, 5.267, 20.066], [4.034, 4.266, 21.676], [2.308, 1.198, 18.285], [7.536, 9.517, 21.671], [2.317, 6.347, 18.354], [4.034, 9.516, 21.674], [0.319, 7.201, 18.108], [2.284, 9.561, 23.631], [2.285, 0.431, 22.158], [0.536, 6.794, 21.868], [9.286, 0.432, 22.156], [5.786, 1.87, 23.682], [5.785, 4.312, 23.633], [0.448, 1.92, 18.62], [9.52, 5.391, 19.927], [7.536, 3.016, 23.258], [4.036, 1.544, 21.868], [2.737, 2.758, 19.386], [4.036, 6.793, 21.871], [7.534, 4.267, 21.674], [2.283, 4.311, 23.634], [7.571, 4.15, 19.469], [9.286, 5.68, 22.158], [7.438, 9.422, 19.648], [5.11, 2.937, 13.061], [6.14, 8.316, 16.536], [0.711, 1.058, 15.373], [1.543, 4.468, 15.871], [9.286, 4.31, 23.631], [2.142, 0.058, 19.99], [8.994, 1.507, 18.251], [5.787, 9.562, 23.63], [0.569, 3.739, 19.628], [0.55, 9.087, 19.592], [4.036, 3.016, 23.259], [6.059, 8.958, 14.083], [3.928, 7.628, 17.903], [9.179, 6.73, 18.777], [6.224, 5.445, 15.959], [8.423, 3.306, 13.951], [9.558, 1.578, 12.13], [5.08, 5.408, 14.08], [5.792, 1.858, 11.812], [8.228, 4.383, 15.791], [2.262, 8.025, 19.682], [10.33, 7.454, 13.502], [3.167, 3.923, 14.515], [4.523, 7.405, 14.528], [2.901, 3.757, 11.983], [8.035, 3.185, 17.614], [1.837, 10.0, 14.605], [10.389, 8.317, 16.737], [3.371, 8.498, 15.955], [6.046, 0.144, 12.441], [5.721, 10.473, 20.072]]}, "structure_after_r2SCAN": {"cell_angstrom": [10.5, 10.5, 29.0], "elements": "O O O O O Si O Si O O O O Si O Si O Si O Si O O O O Si O Si Si Si O Si O O O Si O Si Si O Si Si O O Si O O Si O Si O O O O O O O Si Si O O O O Si O O O O O O Si O O Si O O O O Hf O Hf Hf Hf Hf O O O O O O O Hf O O O O O O Hf O Hf Hf O O O O O O Hf O O O O Hf O Hf O O O Hf O Hf O O O O Hf O O O O O Hf Hf Hf O O Hf Hf O O Hf O Hf Hf Hf Eu O Al O O O Eu Al Eu O Al O O O O O Al Eu O O", "tags": "11101000101010011001111111101001000111111101001000110011101000000100001011211122222121222121112122121111212211212121222222112212221211111211211211111111111111111111", "positions_angstrom": [[4.692, 1.483, 10.596], [2.544, 7.75, 10.01], [6.671, 5.592, 12.57], [7.817, 4.798, 8.083], [10.36, 3.925, 12.218], [1.522, 1.25, 6.332], [5.402, 3.393, 7.826], [4.64, 0.647, 6.463], [4.195, 9.748, 14.643], [2.52, 8.545, 5.512], [4.124, 4.596, 9.878], [1.077, 5.396, 6.812], [4.59, 0.294, 9.541], [9.558, 6.74, 8.044], [8.636, 4.002, 6.926], [9.38, 1.104, 9.39], [2.653, 7.61, 11.616], [3.071, 0.876, 6.218], [10.462, 2.067, 8.685], [3.41, 8.926, 12.258], [8.929, 7.142, 16.912], [7.702, 6.577, 10.124], [2.935, 1.059, 13.064], [0.277, 4.21, 10.675], [7.426, 1.96, 11.055], [7.786, 8.215, 16.428], [3.113, 9.986, 13.477], [1.106, 8.886, 6.229], [8.965, 6.906, 12.532], [4.436, 5.568, 5.831], [0.708, 10.421, 5.769], [0.661, 2.852, 9.91], [4.964, 9.688, 5.829], [10.241, 6.297, 6.624], [1.336, 2.779, 5.726], [6.675, 9.528, 11.224], [3.063, 4.856, 11.052], [8.211, 9.931, 10.925], [3.48, 2.584, 13.183], [8.691, 0.993, 10.854], [1.215, 7.444, 12.261], [9.574, 4.937, 9.956], [2.011, 4.146, 6.359], [0.439, 7.434, 14.897], [1.316, 8.785, 7.856], [4.153, 4.334, 8.31], [0.434, 2.347, 14.204], [5.995, 3.208, 6.301], [0.04, 7.7, 5.846], [4.352, 5.691, 7.451], [1.571, 5.161, 10.552], [1.236, 3.643, 17.669], [7.597, 3.036, 6.196], [9.241, 5.176, 5.957], [3.079, 10.188, 9.437], [9.752, 2.657, 13.056], [7.568, 6.643, 11.766], [9.753, 3.099, 7.667], [6.669, 8.05, 11.909], [5.626, 4.54, 5.436], [3.855, 8.33, 7.751], [4.02, 8.399, 6.121], [4.667, 7.1, 5.385], [5.421, 1.825, 5.697], [1.115, 1.322, 7.877], [5.661, 9.61, 9.982], [2.792, 3.655, 7.712], [5.012, 0.698, 8.047], [2.661, 8.774, 8.773], [3.067, 4.83, 5.317], [3.519, 6.202, 11.877], [8.626, 5.834, 9.012], [1.0, 8.609, 17.433], [6.084, 7.131, 19.122], [2.409, 0.826, 23.484], [5.942, 4.474, 19.835], [4.232, 8.263, 19.267], [4.208, 4.298, 17.88], [7.659, 7.223, 23.057], [2.407, 4.637, 21.962], [0.658, 7.224, 23.06], [0.659, 1.973, 23.059], [7.659, 5.75, 21.669], [2.049, 1.125, 16.239], [0.658, 8.475, 21.475], [9.757, 0.274, 16.23], [0.659, 0.502, 21.669], [5.91, 6.078, 23.483], [0.659, 3.225, 21.476], [5.792, 5.688, 17.63], [9.406, 8.517, 23.43], [3.813, 9.388, 17.652], [10.116, 4.637, 15.587], [2.192, 5.671, 16.17], [9.408, 0.826, 23.483], [9.229, 1.945, 19.69], [4.159, 7.223, 23.06], [7.658, 0.501, 21.669], [4.421, 3.037, 19.435], [5.908, 4.637, 21.961], [6.027, 1.993, 19.185], [7.783, 4.916, 17.996], [9.362, -0.82, 19.748], [7.953, 8.829, 14.969], [2.408, 6.077, 23.485], [9.196, 7.167, 19.622], [5.908, -0.612, 21.959], [9.408, 6.076, 23.484], [7.806, 9.377, 17.634], [2.349, 4.265, 19.886], [4.156, 3.223, 21.478], [2.368, 0.251, 18.084], [7.658, 8.474, 21.473], [2.47, 5.451, 18.242], [4.156, 8.473, 21.476], [0.444, 6.221, 18.096], [2.406, 8.518, 23.433], [2.408, -0.612, 21.96], [0.659, 5.751, 21.67], [9.408, -0.612, 21.958], [5.908, 0.827, 23.484], [5.908, 3.269, 23.435], [0.54, 0.979, 18.462], [9.617, 4.399, 19.728], [7.658, 1.973, 23.06], [4.159, 0.501, 21.67], [2.854, 1.79, 19.159], [4.158, 5.75, 21.673], [7.656, 3.224, 21.476], [2.405, 3.268, 23.436], [7.635, 3.16, 19.296], [9.409, 4.638, 21.96], [7.55, 8.451, 19.475], [5.116, 2.634, 13.086], [6.368, 7.421, 16.457], [0.693, 0.554, 15.042], [1.375, 3.904, 15.715], [9.408, 3.266, 23.433], [2.275, -0.935, 19.795], [9.111, 0.558, 18.106], [5.909, 8.519, 23.432], [0.657, 2.797, 19.425], [0.673, 8.049, 19.428], [4.158, 1.973, 23.06], [5.975, 8.56, 14.077], [4.007, 6.801, 17.709], [9.26, 5.749, 18.593], [6.134, 4.765, 15.826], [8.39, 2.869, 13.824], [9.748, 1.325, 12.081], [5.058, 5.014, 13.937], [5.906, 1.657, 11.841], [8.126, 3.73, 15.799], [2.416, 7.043, 19.583], [10.418, 7.286, 13.308], [3.083, 3.458, 14.492], [4.436, 7.0, 14.487], [2.979, 3.549, 11.977], [8.133, 2.231, 17.461], [1.7, 9.564, 14.173], [10.646, 7.2, 16.58], [3.067, 7.932, 15.857], [6.113, -0.043, 12.454], [5.845, 9.525, 19.881]]}, "run_times": ["melt and quench of 2 cells with the learned potential PET-MAD, 64 runs (164 atoms): 2,429 to 6,359 s each on 4 vCPUs (AMD EPYC, Intel Xeon).", "r²SCAN relaxation in VASP, 128 runs (164 atoms): 1,006 to 4,947 s each on 16 vCPUs (AMD EPYC, Intel Xeon).", "HSE06 single point in VASP, 4 runs (164 atoms): 1,212 to 1,855 s each on 16 vCPUs (AMD EPYC)."]}